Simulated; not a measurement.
{"formula": "TaRhGe", "space_group": "F-43m", "property": "effective masses", "method": {"name": "r²SCAN without spin–orbit coupling or phonons, as the bare bands' conductivity masses, averaged over each edge's carriers at 300 K", "program": "The DFT code and BoltzTraP2 26.3.1", "known_error": "We have no test on the edges of a gap that may lie between d levels, whose masses depend strongly on the functional."}, "notes": ["The distance to the next band is the least at one k-point, among the states within 0.1 eV of the edge.", "Spin–orbit coupling on its heavy atoms can change the masses markedly.", "Spin–orbit coupling splits a degenerate valence top, and in our tests on nine cubic crystals made the holes' density-of-states mass 1.8 times lighter.", "The remaining notes are on the crystal's structure and ground state.", "In an intermetallic compound, boride, carbide or silicide of a transition metal, the gap in r²SCAN can be too wide as well as too narrow."], "caution": "Some of these results are doubtful; see the notes after them.", "values": {"electron_mass_mₑ": 0.29, "electron_density_of_states_mass_mₑ": 0.67, "effective_density_of_conduction_states_at_300_K_per_cm3": 1.4e+19, "conduction_bottom_at": "X", "distance_to_the_next_conduction_band_eV": 0.4, "hole_mass_mₑ": 0.95, "hole_density_of_states_mass_mₑ": 5.5, "effective_density_of_valence_states_at_300_K_per_cm3": 3.3e+20, "valence_top_at": "Γ", "distance_to_the_next_valence_band_eV": 0.0}, "structure": {"cell": {"a": 5.935}, "sites": [["Ta", "4a", 0, 0, 0], ["Rh", "4c", 0.25, 0.25, 0.25], ["Ge", "4b", 0.5, 0.5, 0.5]], "relaxed_in": "r²SCAN", "starting_structure": "a calculated one from the Alexandria database"}, "ground_state": {"method": "r²SCAN", "program": "dft", "energy_above_hull_meV_per_atom": 0, "magnetic_order": "none"}, "notes_on_the_results": {"notes": ["Three bands meet at the valence top, to within 5 meV.", "With spin–orbit coupling the valence top is at W, so the holes' masses may differ from these."]}, "run_times": {"this_property": ["r²SCAN single point with band energies, 7 runs (3 atoms, 6×6×6 k-mesh): from 5 s (bands at 45 k-points) to 10 s (bands at 320 k-points) on 4 vCPUs (AMD EPYC), summing to 55 s.", "BoltzTraP2, band interpolation and Boltzmann transport (3 atoms, 5 bands, 712 irreducible k-points): 50 s on 4 vCPUs (Intel Xeon).", "Together these used 7.0 vCPU-minutes."]}}